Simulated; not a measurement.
{"formula": "Al2S3", "space_group": "Cc", "property": "lattice thermal conductivity", "of": {"temperature_K": 300}, "method": {"name": "the phonons' Boltzmann equation with three-phonon, four-phonon and isotope scattering, and wave-like tunnelling between branches, on forces from r²SCAN", "program": "The DFT code, phono3py 4.13 and FourPhonon 1.3, with our own scripts for the force constants", "known_error": "In our test of r²SCAN near 300 K on 44 crystals that are bonded in three dimensions, it lay typically 13% above single crystals' measured values and 50% above polycrystals', and one in ten was off by a factor of 2."}, "notes": ["The conductivity is a mean over directions, for the perfect lattice as it is at 0 K, whether or not that survives to this temperature.", "The force constants were fitted to the forces in 142 randomly displaced supercells, with Born charges found by perturbation theory with r²SCAN.", "The strongest bonds set the cubic forces' share, which says little of a loosely held atom.", "The carriers' medians are weighted by the heat that each mode carries, and that of the free path needn't be the product of the other two. These medians follow whichever modes still carry the heat, so more scattering can raise them.", "Branches are counted from the lowest at each wavevector.", "The phonons' mesh has 990 wavevectors, and a listed mode's share of the heat is that of all its equivalent wavevectors together. The modes nearest Γ also stand for the longer waves that the mesh misses, so their shares, and those of the lowest frequencies, depend on the mesh.", "Tunnelling between branches is in the conductivity, and is left out of the shares of the heat and of the medians.", "The grains' walls are taken to scatter every phonon. The values by axis within one grain include tunnelling.", "An element's sites are numbered in the order in which the structure lists them.", "Wavevectors q are in the reciprocal axes of the conventional cell. After ≡ comes the shortest equivalent one.", "The remaining notes are on the crystal's structure and ground state.", "The gap in r²SCAN is typically 20 to 30% too narrow, by our tests."], "caution": "The crystal's structure or ground state is in some doubt; see the notes after the results.", "values": {"conductivity_W_per_m_K": 12, "conductivity_by_axis_W_per_m_K": {"a": 14, "b": 10, "c": 14}, "principal_conductivities_W_per_m_K": [10, 12, 15], "isotopically_pure_conductivity_W_per_m_K": 12, "conductivity_in_100_nm_grains_W_per_m_K": 6.6, "conductivity_by_axis_within_one_100_nm_grain_W_per_m_K": {"a": 7.2, "b": 5.6, "c": 7.7}, "frequency_below_which_heat_is_carried_in_100_nm_grains_cm-1": {"50%": 80, "90%": 181}, "percent_of_heat_by_the_lowest_three_branches_in_100_nm_grains": 68, "lattice_thermal_diffusivity_mm2_per_s": 7.7, "isochoric_heat_capacity_MJ_per_m3_K": 1.59, "heat_carriers": {"median_free_path_nm": 87, "median_speed_km_per_s": 3.1, "median_lifetime_ps": 26, "percent_of_heat_capacity_that_carries_half_the_heat": 1.5}, "frequency_below_which_heat_is_carried_cm-1": {"50%": 64, "90%": 152}, "percent_of_heat_by_frequency_cm-1": {"0 to 20": 5, "20 to 40": 21, "40 to 60": 21, "60 to 80": 22, "80 to 100": 12, "100 to 120": 5, "120 to 140": 3, "140 to 160": 3, "160 to 180": 3, "180 to 200": 2, "over 200": 4}, "percent_of_heat_by_branch": {"1": 35, "2": 26, "3": 20, "4": 2, "5": 2, "6": 2, "7 to 30": 13}, "modes_that_carry_the_most_heat": [{"branch": 1, "at": "q = (0, 1/5, 1/11)", "equivalent_wavevectors": 4, "frequency_cm-1": 23, "speed_km_per_s": 3.9, "lifetime_ps": 120, "percent_of_heat": 1.7}, {"branch": 3, "at": "q = (1/9, 1/5, 0)", "equivalent_wavevectors": 4, "frequency_cm-1": 45, "speed_km_per_s": 5.2, "lifetime_ps": 46, "percent_of_heat": 1.3}, {"branch": 1, "at": "q = (1/9, 0, 0)", "equivalent_wavevectors": 2, "frequency_cm-1": 18, "speed_km_per_s": 3.1, "lifetime_ps": 220, "percent_of_heat": 1.2}, {"branch": 2, "at": "q = (0, 1/5, 1/11)", "equivalent_wavevectors": 4, "frequency_cm-1": 30, "speed_km_per_s": 4.0, "lifetime_ps": 77, "percent_of_heat": 1.2}, {"branch": 1, "at": "q = (1/9, 1/5, 0)", "equivalent_wavevectors": 4, "frequency_cm-1": 26, "speed_km_per_s": 3.9, "lifetime_ps": 80, "percent_of_heat": 1.2}, {"branch": 3, "at": "q = (0, 0, 1/11)", "equivalent_wavevectors": 2, "frequency_cm-1": 35, "speed_km_per_s": 6.8, "lifetime_ps": 54, "percent_of_heat": 1.2}, {"branch": 3, "at": "q = (0, 1/5, 0)", "equivalent_wavevectors": 2, "frequency_cm-1": 31, "speed_km_per_s": 5.1, "lifetime_ps": 72, "percent_of_heat": 1.2}, {"branch": 3, "at": "q = (0, 1/5, 1/11)", "equivalent_wavevectors": 4, "frequency_cm-1": 42, "speed_km_per_s": 5.6, "lifetime_ps": 38, "percent_of_heat": 1.2}], "heat_capacity_weighted_anharmonic_linewidth_percent_of_frequency": 0.7, "cubic_forces_at_classical_thermal_displacements_percent_of_harmonic": 16, "four_phonon_percent_of_heat_carrying_phonons_scattering": 9, "tunnelling_percent_of_conductivity": 1}, "structure": {"cell": {"a": 6.414, "b": 11.27, "c": 6.36, "beta": 108.66}, "sites": [["Al", "4a", 0, 0.0843, 0], ["Al", "4a", 0.0318, 0.2529, 0.5029], ["S", "4a", 0.1423, 0.4095, 0.3679], ["S", "4a", 0.1431, 0.0799, 0.3798], ["S", "4a", 0.1518, 0.2458, 0.8834]], "relaxed_in": "r²SCAN", "starting_structure": "a calculated one from the Alexandria database"}, "ground_state": {"method": "r²SCAN", "program": "dft", "energy_above_hull_meV_per_atom": 7, "magnetic_order": "none"}, "notes_on_the_results": {"notes": ["The direction of the lowest principal value lies along b.", "The conductivity would be 11% higher without four-phonon scattering, and unchanged in the relaxation-time approximation.", "Our own correction for the longest sound waves, which phono3py's mesh samples poorly, gives 10% of the conductivity.", "By the fitted force constants, the lowest optical mode at Γ is 99 cm⁻¹, moving the atoms mostly along a, with 65% of its kinetic energy on S (36% on S1 and 15% on S2) and 35% on Al (18% on Al2 and 17% on Al1); and the lowest mode of the waves that double the cell, at the zone-boundary point q = (1, 0, 0) ≡ (0, 1, 0), is 63 cm⁻¹, with 61% of its kinetic energy on S (29% on S3 and 20% on S1) and 39% on Al (25% on Al2 and 14% on Al1). A mode can be low because its atoms are heavy, so these shares needn't show which atom is held most loosely.", "A separate calculation of its harmonic spectrum, by frozen waves, found no imaginary mode at its own wavevectors.", "The remaining notes are on the crystal's structure and ground state.", "The crystal lies 7 meV per atom above another structure of this formula, one from the Materials Project in space group I4_1/amd."]}, "run_times": {"this_property": ["Drawing of randomly displaced supercells: 1 s on 4 vCPUs (Intel Xeon).", "r²SCAN single point, 116 runs: from 4 s (40 atoms, 2×2×2 k-mesh) to 37 s (50 atoms, 16 k-points) on 16 vCPUs, summing to 18 min.", "r²SCAN single point, 30 runs (30 atoms): from 9 s to 20 s (both of those: 12 k-points) on 4 vCPUs (Intel Xeon), summing to 6.2 min.", "r²SCAN DFPT permittivity and Born charges with their ground state (10 atoms, 36 k-points, further k-points of its own for the field's response): 14 s on 16 vCPUs (Intel Xeon).", "phono3py and FourPhonon, phonon Boltzmann transport with three-phonon scattering and randomly sampled four-phonon processes, after a fit of force constants to given forces (10 atoms, 990 three-phonon q-points): 6.0 min on 16 vCPUs (AMD EPYC).", "Together these used 6.8 vCPU-hours."]}}